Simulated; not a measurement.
{"formula": "Ti5MoMn6", "space_group": "Immm", "property": "electric field gradients and quadrupole couplings", "method": {"name": "r²SCAN", "program": "dft", "known_error": "In our tests on 74 crystals, none a known magnet or with a U, 83 quadrupole couplings lay typically 10% from the measured ones, but small ones can be far off, and in four salts with nearly degenerate d orbitals Fe's Mössbauer splittings were mostly 1.6 to 3 times too large."}, "notes": ["The gradients are for atoms at rest. Vzz is the tensor's principal value of largest size. A coupling is the size of eQVzz/h, for the isotope's tabulated quadrupole moment Q (Stone, IAEA, INDC(NDS)-0833, 2021). A site's number counts its element's sites in the structure's order.", "The gradients are those of the magnetic state, whose order, uneven filling of the orbitals or slight distortion can give a site a gradient or an asymmetry that the structure's symmetry forbids. Where it makes a site's atoms differ, the largest is given. An NQR line leaves out the hyperfine field of that order, which would split it.", "The remaining notes are on the crystal's structure and ground state.", "r²SCAN can give a metal moments that are too large, or that the real one lacks, and can choose the wrong order."], "caution": "Some of these results are doubtful; see the notes after them.", "structure": {"cell": {"a": 4.229, "b": 5.98, "c": 12.669}, "sites": [["Ti", "2a", 0, 0, 0], ["Ti", "4i", 0, 0, 0.3304], ["Ti", "4j", 0.5, 0, 0.166], ["Mo", "2d", 0.5, 0, 0.5], ["Mn", "4h", 0, 0.2443, 0.5], ["Mn", "8l", 0, 0.253, 0.1642]], "relaxed_in": "r²SCAN", "starting_structure": "a guess, made by putting other elements into another crystal's structure, and relaxing or resizing it with learned potentials"}, "values": {"sites": {"Ti1": {"Vzz_1e21_V_per_m2": 0.17, "asymmetry": 0.34, "isotope": "49Ti", "quadrupole_coupling_size_MHz": 1.03, "highest_NQR_line_MHz": 0.217}, "Ti2": {"Vzz_1e21_V_per_m2": -0.06, "asymmetry": 0.19, "isotope": "49Ti", "quadrupole_coupling_size_MHz": 0.369, "highest_NQR_line_MHz": 0.079}, "Ti3": {"Vzz_1e21_V_per_m2": 0.05, "asymmetry": 0.55, "isotope": "49Ti", "quadrupole_coupling_size_MHz": 0.27, "highest_NQR_line_MHz": 0.056}, "Mo": {"Vzz_1e21_V_per_m2": -0.36, "asymmetry": 0.66, "isotope": "95Mo", "quadrupole_coupling_size_MHz": 0.189, "highest_NQR_line_MHz": 0.053}, "Mn1": {"Vzz_1e21_V_per_m2": 0.53, "asymmetry": 0.16, "Vzz_axis": "along b", "isotope": "55Mn", "quadrupole_coupling_size_MHz": 4.22, "highest_NQR_line_MHz": 1.26}, "Mn2": {"Vzz_1e21_V_per_m2": -0.18, "asymmetry": 0.24, "Vzz_axis": "at 48° to its shortest bond (to Mo)", "isotope": "55Mn", "quadrupole_coupling_size_MHz": 1.46, "highest_NQR_line_MHz": 0.433}}}, "ground_state": {"method": "r²SCAN", "program": "dft", "energy_above_hull_meV_per_atom": 39, "magnetic_order": "ferrimagnetic"}, "notes_on_the_results": {"notes": ["At Mn2, a coarser mesh of k-points changes the gradient by 12%.", "By Löwdin's projections, Mn1's d orbitals hold 5.95 electrons, and dxy + dx²−y² − (dxz + dyz)/2 − dz² is +0.01, with z along the axis of Vzz; Mn2's d orbitals hold 5.97 electrons, and dxy + dx²−y² − (dxz + dyz)/2 − dz² is +0.01, with z along the axis of Vzz. These counts move charge from anions to cations, so they compare only between sites with like neighbours, and to about 0.03 electron. A positive imbalance makes Vzz more positive, but uneven p orbitals, which aren't counted, often outweigh it.", "At Ti1, Ti2, Ti3 and Mo, a coarser mesh of k-points may change the gradient by up to a quarter, or by 0.04 × 10²¹ V/m² where it is small."]}, "run_times": {"this_property": ["r²SCAN single point with electric field gradients, 2 runs (12 atoms, spin-polarised): 31 s (540 k-points) and 93 s (1,125 k-points) on 16 vCPUs (AMD EPYC).", "r²SCAN single point (12 atoms, 540 k-points, spin-polarised): 47 s on 16 vCPUs (AMD EPYC).", "Together these used 46 vCPU-minutes."]}}